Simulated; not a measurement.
{"formula": "NaSrPuCl6", "space_group": "P-31c", "property": "relaxed structure and formation energy", "method": {"name": "r²SCAN+U (U = 1 eV on Pu)", "program": "dft", "known_error": "On 18 oxides and halides of Np and Pu in our tests, each left out of the fit of its elements' energies, it missed measured formation enthalpies by 0.04 eV per atom on average, but, partly against estimated enthalpies, it put some halides 0.05 to 0.27 too low."}, "notes": ["A learned potential took the relaxation's first steps, and DFT finished it. No distortion of lower symmetry was looked for, except any that an order of spins or orbitals brings, so the crystal may be unstable against one.", "The values with spin–orbit coupling rest on a further run, with no atom moved and the spins started along c. All the others leave it out.", "The hull is built from a list of measured and predicted phases of these elements, in the same method. Most of those were relaxed by a learned potential and then loosely by DFT, which in a few left the potential's cell as it was.", "The energies of the metals with a U, and of O₂, F₂ and Cl₂, each have a shift that is fitted to measured formation enthalpies.", "The density takes Pu's mass number as 244.", "The formation energy is relative to bcc Na, fcc Sr (ferromagnetic in r²SCAN, unlike the real metal; the moments lower that metal by about 8 meV per Sr atom), Pu's fitted energy and Cl₂'s fitted energy.", "Our list of phases has no other structure of this formula, so none was compared.", "The moments on plutonium are the spins alone, without the orbital moment, which opposes the spin and is usually as large or larger. The real moments on plutonium, and their order, may be quite different, or they may vanish. With five 5f electrons plutonium's real moment is about 1 μB at most, and with six it is zero, so a larger spin here doesn't mean a larger real moment.", "Plutonium has no stable isotope, so this crystal is radioactive.", "The formation energy isn't corrected for spin–orbit coupling.", "In our tests on NpO₂ and PuO₂, the gap in r²SCAN+U was 0.9 to 1.4 eV too narrow (against the measured gaps in McCleskey et al., J. Appl. Phys. 113, 013515, 2013).", "With spin–orbit coupling a gap in r²SCAN+U is usually too narrow, so it needn't be nearer the real one than the gap without.", "r²SCAN+U can choose the wrong magnetic order, or give one to a crystal that really has none."], "caution": "Some of these results are doubtful; see the notes after them.", "values": {"formation_energy_eV_per_atom": -2.473, "energy_above_hull_meV_per_atom": 31, "band_gap_eV": 2.05, "gap_is_direct": true, "least_direct_gap_eV": 2.05, "density_g_per_cm3": 3.49, "volume_Å3_per_atom": 29.98, "magnetic_order": "ferromagnetic", "kind_of_order_is_decided_in_this_method": false, "net_moment_μB_per_formula_unit": 5.0, "band_gap_with_spin_orbit_eV": 1.9, "dimensions_of_bonding": 3, "is_polar": false, "nearest_neighbours_Å": {"Pu–Cl": 2.74, "Na–Cl": 2.79, "Sr–Cl": 2.92}, "neighbours": {"Na": "6 Cl at 2.79 Å [NaCl₆ octahedron, angles 84 to 93°]", "Sr": "6 Cl at 2.92 Å [SrCl₆ octahedron]", "Pu": "6 Cl at 2.74 Å [PuCl₆ octahedron, angles 86 to 92°]", "Cl": "1 Pu at 2.74 Å, 1 Na at 2.79 Å and 1 Sr at 2.92 Å"}, "lowest_mixture_of_other_formulas": [{"formula": "PuCl3", "space_group": "P6_3/m", "share_of_atoms": 0.444, "formation_energy_eV_per_atom": -2.461, "structure_is_from": "the Materials Project"}, {"formula": "SrCl2", "space_group": "Fm-3m", "share_of_atoms": 0.333, "formation_energy_eV_per_atom": -2.837, "structure_is_from": "the Materials Project"}, {"formula": "NaCl", "space_group": "Fm-3m", "share_of_atoms": 0.222, "formation_energy_eV_per_atom": -2.086, "structure_is_from": "the Materials Project"}], "energy_above_that_mixture_meV_per_atom": 31}, "structure": {"cell": {"a": 7.041, "c": 12.569}, "sites": [["Na", "2c", "1/3", "2/3", 0.25], ["Sr", "2b", 0, 0, 0], ["Pu", "2d", "2/3", "1/3", 0.25], ["Cl", "12i", 0.0056, 0.3469, 0.6294]], "relaxed_in": "r²SCAN+U (U = 1 eV on Pu)", "before_relaxation": {"source": "a calculated one from the Alexandria database", "space_group": "P-31c", "cell": {"a": 7.123, "c": 12.6}, "sites": [["Na", "2c", "1/3", "2/3", 0.25], ["Sr", "2b", 0, 0, 0], ["Pu", "2d", "2/3", "1/3", 0.25], ["Cl", "12i", 0.0112, 0.3482, 0.6306]]}}, "notes_on_the_results": {"notes": ["Through its 6 Cl, Na shares edges with 3 Pu, and corners with 6 Sr. Through its 6 Cl, Sr shares corners with 6 Na and 6 Pu. Through its 6 Cl, Pu shares edges with 3 Na, and corners with 6 Sr.", "The magnetic order is undecided, since the lowest states are too close to rank with confidence. The spins lie 7.0 Å or more apart and hardly couple, so they would be paramagnetic at all but the lowest temperatures.", "An order of the f orbitals strains the crystal by up to 0.5%, which is averaged out in the structure that is given. Before that averaging, Pu has 6 Cl (4 at 2.73 and 2 at 2.75 Å).", "Occupations of the f shells' natural orbitals, out of 1 for each spin, with U = 1 eV on Pu: Pu, majority 1.00, 0.99 × 4, 0.07, 0.06 and minority 0.04 × 2, 0.03, 0.01 × 3, 0.00. These 5f orbitals are found without spin–orbit coupling, which would mix them, so the real states are combinations of them.", "The electrons with a U may settle in several states, and this is the lowest that a search found in this cell. The orbitals with a U have less symmetry than the starting structure, and the atoms were free to follow.", "The band gap is direct, at M. Both edges of the gap belong to the majority spin. The valence bands are as high at L, to within 0.01 eV."]}, "run_times": {"relaxation_and_ground_state": ["The learned potential PET-OMat, first guess at the structure, which DFT may not use (18 atoms): 10 s on 4 vCPUs (AMD EPYC).", "r²SCAN+U single point, 14 runs (18 atoms, spin-polarised): from 43 s (12 k-points, light settings) to 6.3 min (32 k-points) on 4 vCPUs, summing to 31 min.", "r²SCAN+U single point, 8 runs (36 atoms, spin-polarised, light settings): from 13 s (8 k-points) to 44 s (12 k-points) on 16 vCPUs, summing to 3.6 min.", "r²SCAN+U search for the lowest filling of the orbitals, 3 runs (18 atoms, spin-polarised, light settings): from 41 s (4 k-points) to 9.2 min (2×2×2 k-mesh) on 4 vCPUs (Intel Xeon), summing to 14 min.", "r²SCAN+U relaxation, 5 runs (18 atoms, spin-polarised): from 1.9 min (16 k-points, 7 steps) to 7.6 min (16 k-points, 8 steps) on 16 vCPUs (Intel Xeon), summing to 21 min.", "r²SCAN+U single point with band energies, 3 runs (18 atoms, spin-polarised): from 42 s (18 k-points, bands at 14 k-points) to 2.0 min (75 k-points, bands at 58 k-points) on 16 vCPUs, summing to 3.6 min.", "r²SCAN+U+SOC single point with band energies, 2 runs (18 atoms, 18 k-points): 4.7 min (bands at 14 k-points) and 21 min (with a search for the band edges over many further k-points) on 16 vCPUs (Intel Xeon).", "Together these used 17 vCPU-hours."]}}